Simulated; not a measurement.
{"formula": "CaBi2Te4", "space_group": "R-3m", "property": "orbital make-up of the electronic states", "method": {"name": "r²SCAN+rVV10, with Löwdin's projections of the states", "program": "our DFT code", "known_error": "In our tests on 61 crystals, our DFT code and VASP agreed within 0.05 eV on a centre and 1 point on a share nine times in ten, but another choice of orbitals often changes a share by 10 to 60% of itself, and typically moves a centre by 0.1 eV, or by 0.3 for an early metal's d and 0.7 for a metal's p."}, "notes": ["Our DFT code projects the states on free atoms' orbitals, made orthogonal by Löwdin's method, and our own script averages over energy, so counts and shares are approximate.", "A shell's centre is the mean energy of the middle 80% of its filled states, over all its element's atoms, and its marks are the means around their 10% and 90% points. Its count includes its share of the bonds, so a formally empty shell has one too.", "Energies are from the valence-band top, and states are counted down to −17 eV. A shell may have gaps between its marks, so its centre is a mean and needn't be a level. Weight in a distant band can pull a mark far out, and the centre too.", "The shares of the highest filled and the lowest empty state are means over any states that are degenerate with them. Those within 0.3 eV can differ, since a flatter band nearby can outweigh that state.", "The rest of the states lies in shells that aren't named, such as most elements' outer s, or in no orbital, as between the atoms. Most metals' empty p shells aren't projected on, so their neighbours' counts and shares take in part of that weight.", "The empty d shell of Ca is projected on for the shares, and not for the counts.", "The d shell of Ca is wide enough to take in part of the neighbours' states, so its weight in the filled states can be too high.", "These states are calculated without spin–orbit coupling, which would split Bi 6p and Te 5p, and could mix or swap the make-up of the band edges.", "The remaining notes are on the crystal's structure and ground state.", "Without spin–orbit coupling, the gap in r²SCAN+rVV10 of a compound of Pb, Bi or Po can be far wider than the real one, as it is in PbTe and Bi₂Te₃.", "With spin–orbit coupling a gap in r²SCAN+rVV10 is usually too narrow, so it needn't be nearer the real one than the gap without."], "values": {"filled_shells": {"Bi 6s": {"electrons_per_atom": 2.0, "centre_eV": -10.8, "lower_mark_eV": -12.8, "upper_mark_eV": -4.6}, "Bi 6p": {"electrons_per_atom": 2.5, "centre_eV": null, "lower_mark_eV": null, "upper_mark_eV": -1.8}, "Te 5s": {"electrons_per_atom": 1.9, "centre_eV": -10.62, "lower_mark_eV": -12.2, "upper_mark_eV": -8.2}, "Te 5p": {"electrons_per_atom": 4.6, "centre_eV": -2.13, "lower_mark_eV": -4.1, "upper_mark_eV": -0.8}}, "shares_within_0.3_eV_of_the_valence_band_top_percent": {"Te 5p": 80, "Bi 6s": 8, "Bi 6p": 6, "Te 5s": 2, "Ca 3d": 2, "the rest": 2}, "shares_within_0.3_eV_of_the_conduction_band_bottom_percent": {"Bi 6p": 63, "Te 5p": 16, "Te 5s": 11, "Ca 3d": 4, "the rest": 5}, "shares_of_the_highest_filled_state_percent": {"Te 5p": 83, "Bi 6s": 10, "Bi 6p": 3, "Te 5s": 2, "the rest": 3}, "shares_of_the_lowest_empty_state_percent": {"Bi 6p": 66, "Te 5s": 21, "Te 5p": 5, "the rest": 8}}, "structure": {"cell": {"a": 4.423, "c": 42.693}, "sites": [["Ca", "3a", 0, 0, 0], ["Bi", "6c", 0, 0, 0.4251], ["Te", "6c", 0, 0, 0.1311], ["Te", "6c", 0, 0, 0.2898]], "relaxed_in": "r²SCAN+rVV10", "starting_structure": "a calculated one, made by putting other elements into a structure from the Materials Project or the Crystallography Open Database and relaxing it with the learned potential PET-OMat"}, "ground_state": {"method": "r²SCAN+rVV10", "program": "our DFT code", "energy_above_hull_meV_per_atom": 23, "magnetic_order": "none"}, "notes_on_the_results": {"notes": ["Part of Bi 6p lies far down, among the s bands, which pull its lower mark down to −8.9 eV, and can pull its centre too, which comes out at −3.60 eV, so neither is given as a value."]}, "run_times": {"this_property": ["Our DFT code, r²SCAN+rVV10 single point with density of states, 2 runs (7 atoms, 7×7×7 k-mesh, 15×15×15 k-mesh for the density of states): 23 to 29 s each on 16 vCPUs (AMD EPYC).", "Of these, the runs added for the analysis of the shells (methods run: r²SCAN+rVV10) used 6.1 vCPU-minutes.", "Of these, the runs added for the analysis of the band edges (methods run: r²SCAN+rVV10) used 7.7 vCPU-minutes.", "A calculation may also rest on runs that weren't added for it."]}}